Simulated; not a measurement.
{"formula": "Rb3La2NpSe6", "space_group": "C2/m", "property": "Bader charges", "method": {"name": "r²SCAN+rVV10, with Bader's analysis of the density", "program": "our DFT code", "known_error": "In our tests on over 100 crystals, our DFT code's and VASP's mean charges of an element differed by 0.01 e in the median, and by about 0.3 e at most, in perchlorates, where our DFT code's match a calculation with all the electrons."}, "notes": ["A Bader charge is not an oxidation state: in a salt it's usually smaller, and in an alloy it also counts how the atoms share the space.", "Our own script averages the atoms' charges, and gives any maximum of the density on a bond between two like atoms of a non-metal or metalloid to those atoms.", "The values leave out spin–orbit coupling.", "The remaining notes are on the crystal's structure and ground state.", "A partly filled 5f shell has several states in r²SCAN, and a calculation can end in one that is up to 0.1 eV per atom above the lowest, with another gap and another ranking of the magnetic orders.", "The ground state's moments on neptunium are the spins alone, without the orbital moments that spin–orbit coupling brings. The real moments on neptunium, and their order, may be quite different, or they may vanish.", "r²SCAN puts the filled 5f levels of neptunium too high and the empty ones too low, so the real gap may be much wider than r²SCAN's.", "With spin–orbit coupling a gap in r²SCAN+rVV10 is usually too narrow, so it needn't be nearer the real one than the gap without.", "r²SCAN+rVV10 can choose the wrong magnetic order, or give one to a crystal that really has none."], "caution": "The crystal's structure or ground state is in some doubt; see the notes after the results.", "values": {"mean_charges_e": {"Rb": 0.79, "La": 1.85, "Np": 1.82, "Se": -1.31}, "mean_basin_volumes_Å3": {"Rb": 29.0, "La": 22.4, "Np": 22.8, "Se": 40.4}}, "structure": {"cell": {"a": 7.631, "b": 13.218, "c": 8.275, "beta": 107.91}, "sites": [["Rb", "2a", 0, 0, 0], ["Rb", "4g", 0, 0.3322, 0], ["La", "4h", 0, 0.1666, 0.5], ["Np", "2d", 0, 0.5, 0.5], ["Se", "4i", 0.2398, 0, 0.7037], ["Se", "8j", 0.2319, 0.3359, 0.7034]], "relaxed_in": "r²SCAN+rVV10", "starting_structure": "a calculated one from the Alexandria database"}, "ground_state": {"method": "r²SCAN+rVV10", "program": "our DFT code", "energy_above_hull_meV_per_atom": 0, "magnetic_order": "ferromagnetic", "kind_of_order_is_decided_in_this_method": false}, "notes_on_the_results": {"notes": ["The remaining notes are on the crystal's structure and ground state.", "The magnetic order is undecided, since the lowest states are too close to rank with confidence. The spins lie 7.6 Å or more apart and hardly couple, so they would be paramagnetic at all but the lowest temperatures.", "The gap depends on the order: in r²SCAN+rVV10 and on the same k-points, another state, with opposed spins and no net moment, has a gap that is 0.07 eV wider."]}, "run_times": {"this_property": ["Our DFT code, r²SCAN+rVV10 single point with Bader charges (12 atoms, 100 k-points, spin-polarised): 24 s on 16 vCPUs (AMD EPYC)."]}}